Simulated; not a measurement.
{"formula": "Ca4Ag2ZnGa", "space_group": "R-3m", "property": "plasma frequency and Fermi velocity", "method": {"name": "r²SCAN", "program": "The DFT code and BoltzTraP2 26.3.1", "known_error": "In our tests on 28 metals, its plasma frequencies missed the measured ones by 13% in the median and were mostly too high, most of all in the magnets Fe and FeSn, at 1.7 and 2.6 times the measured."}, "notes": ["BoltzTraP2 interpolated the bands from 826 irreducible k-points. The sums over the Fermi surface are at 300 K, without spin–orbit coupling. The plasma frequency is Drude's, unscreened. All electrons are taken to have one mean free path λ, which isn't calculated. Correlations that make electrons heavier are left out."], "structure": {"cell": {"a": 5.183, "c": 25.484}, "sites": [["Ca", "6c", 0, 0, 0.126], ["Ca", "6c", 0, 0, 0.3761], ["Ag", "6c", 0, 0, 0.2505], ["Zn", "3a", 0, 0, 0], ["Ga", "3b", 0, 0, 0.5]], "relaxed_in": "r²SCAN", "starting_structure": "a calculated one from the Alexandria database"}, "values": {"plasma_frequency_eV": 4.56, "rms_fermi_velocity_1e5_m_per_s": 6.67, "resistivity_times_mean_free_path_1e-16_ohm_m2": 17.2, "lowest_plasma_frequency_eV": 4.47, "highest_plasma_frequency_eV": 4.74, "resistivity_times_mean_free_path_along_best_axis_1e-16_ohm_m2": 16.8, "resistivity_times_mean_free_path_along_worst_axis_1e-16_ohm_m2": 17.4}, "ground_state": {"method": "r²SCAN", "program": "dft", "energy_above_hull_meV_per_atom": 42, "magnetic_order": "none"}, "notes_on_the_results": {"notes": ["The plasma frequency is 4.47 eV in the ab plane and 4.74 along c, with a root mean square of 4.56. On their own k-mesh, these sums have 0.44 states per eV and atom at the Fermi level.", "The resistivity times λ is 17.4 × 10⁻¹⁶ Ω m² in the ab plane and 16.8 along c, with a harmonic mean of 17.2."]}, "run_times": {"this_property": ["r²SCAN single point with band energies (8 atoms, 256 k-points, bands at 48 k-points): 20 s on 4 vCPUs (AMD EPYC).", "r²SCAN single point with band energies, 6 runs (8 atoms, 256 k-points): from 10 s (bands at 290 k-points) to 20 s (bands at 826 k-points) on 16 vCPUs (AMD EPYC), summing to 81 s.", "BoltzTraP2, band interpolation and Boltzmann transport, 4 runs (8 atoms, 6 bands): from 6 s (48 irreducible k-points) to 11 s (826 irreducible k-points) on 4 vCPUs (AMD EPYC), summing to 33 s.", "Together these used 25 vCPU-minutes."]}}